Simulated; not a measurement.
{"formula": "YPd2Si", "space_group": "Pnma", "property": "barrier to an atom's migration", "of": {"atom": "Pd", "mechanism": "interstitial", "path": "the easiest that leads in all three directions"}, "method": {"name": "r²SCAN in a supercell, on paths from nudged elastic bands in the learned potential PET-MAD", "program": "The DFT code, with UPET 0.3.1 and ASE 3.30 for the paths", "known_error": ""}, "notes": ["The barrier is the least energy, above the lowest form of one isolated interstitial, at which the hops that were found join into one network in three directions. The energy to make the interstitial, its binding to other defects, and zero-point motion are left out.", "The supercell has 64 atoms and repeats every 11.0 Å, with the crystal's lattice held. The interstitial is neutral, since the crystal is a metal.", "The potential's own figures, the hops' lengths and the size corrections come from structures that the learned potential PET-MAD relaxed and DFT didn't. The potential was trained on r²SCAN.", "Each energy has its own size correction, for the strain between the defect and its periodic copies, which the potential finds in a cell of 256 atoms.", "The search follows a limited number of forms and hops, and can miss a lower path.", "Fixed settings of the search for hops, unless a run says otherwise: BFGS relaxes the defect's forms to 0.015 eV/Å or for 150 steps, whichever comes first. Each hop is first relaxed halfway along, in up to 5 of the roomiest ways past the atoms in between. Only hops that may bear on a barrier, and a few more, get a band, by one of those ways. Another way gets one only if its middle lies below that band's top, so a lower way can be missed. A band starts with 5 to 9 images between its ends, and has springs of 1 eV/Å² and the improved tangent. FIRE moves it to 0.3 eV/Å or for 25 steps, and then, with its top image climbing and looser limits for the others, to 0.04 eV/Å or for 80 steps. A band that passes a resting place is split there. A top image that hasn't settled is then moved on its own, by BFGS. A hop is given up if its ends relax to other places, if over 0.12 eV/Å is left on its top image, or if an atom jumps over 2.2 Å between images. In a larger cell BFGS relaxes each form and saddle to 0.01 eV/Å or for 110 steps, with a saddle kept from moving along its unstable mode, or along its band if none is found. It counts as lost there if its fastest atom's distance to one of its 4 nearest neighbours changes by over 0.3 Å. Any band still running 120 minutes into the search is stopped, and so is any relaxation at 180 minutes.", "Fixed settings of the denser bands in PET-MAD: up to 12 hops that still have no saddle, and may decide the easiest path or the barrier that was asked for, get such bands from two starts, and keep the lower. Those have 7 to 35 images between their ends, whatever number the run has set, and springs of 5 eV/Å². FIRE moves them whole for up to 250 steps, and only then do their top images climb, by BFGS. They are given up 220 minutes into the search, and in this potential the search's other two limits on time are 180 minutes longer than usual.", "Fixed settings of DFT's correction of a hop: it takes up to 10 quasi-Newton steps, which start from the potential's force constants and move no atom over 0.2 Å. They end once the next is predicted to change the energy by under 0.02 eV, or 0.06 after the last that is allowed, and that change is added. A saddle whose first forces reach 0.15 eV/Å (rms) is also tested by a step off it, if any step is left."], "values": {"barrier_in_all_three_directions_eV": 1.08, "hops_calculated_in_DFT": [{"between": "two like interstitial sites", "atoms_move_by_Å": [3.94, 2.58], "saddle_above_the_lowest_form_eV": 1.08}], "neighbours_of_the_atom_that_moves_farthest": {"at_the_limiting_saddle": "2 Y at 2.36 to 2.59 Å, 4 Pd at 2.57 to 2.67 Å and 2 Si at 2.68 to 2.73 Å", "nearest_other_atom_there": "Si at 3.54 Å", "nearest_Y_there_had_they_not_moved": "1.75 to 2.25 Å"}, "size_correction_in_the_barrier_eV": -0.02, "by_the_learned_potential_alone": {"barrier_in_all_three_directions_eV": 1.05, "energies_along_the_limiting_hop_without_size_correction_eV": [0.0, 0.26, 0.75, 1.07, 1.02, 0.89, 0.5, 0.19, 0.01], "limiting_hop_bows_by_Å": 1.0}}, "structure": {"cell": {"a": 7.332, "b": 6.932, "c": 5.516}, "sites": [["Y", "4c", 0.0291, 0.25, 0.1425], ["Pd", "8d", 0.1768, 0.0521, 0.5939], ["Si", "4c", 0.377, 0.25, 0.857]], "relaxed_in": "r²SCAN", "starting_structure": "a calculated one from the Materials Project"}, "ground_state": {"method": "r²SCAN", "program": "dft", "energy_above_hull_meV_per_atom": 0, "magnetic_order": "none"}, "notes_on_the_results": {"notes": ["As the potential relaxes it, without DFT, the interstitial is at (0.00, 0.00, 0.00), with 2 Y at 2.49 Å, 4 Pd at 2.65 to 2.73 Å and 2 Si at 2.66 Å.", "The path also needs 1 other kind of hop, with a lower saddle, which this calculation left to the potential.", "On the potential's interstitial and saddle, r²SCAN found forces of 0.10 eV/Å (rms). Relaxing them in r²SCAN moved atoms by up to 0.09 Å. That took 1 step for the interstitial and 1 step for the saddle.", "Of 6 candidate hops, the potential has a finished band for 5. The search dropped 1 of the 6 beforehand, for lying over about 5 eV halfway or for sliding to another resting place. With no correction for the cell's size, it has the limiting hop's top at 1.07 eV. The lowest hops that this calculation left to the potential are one in which 2 atoms move together, by 2.58 and 2.44 Å, with its top at 0.40 eV; one in which 2 atoms move together, by 3.56 and 2.44 Å, at 1.04 eV; one in which 2 atoms move together, by 3.56 and 2.58 Å, at 1.09 eV.", "The easiest path, which crosses the crystal in the ac plane, takes 0.30 eV, by a calculation that rests partly on structures which only the potential relaxed.", "In the supercell the potential has 0.40 eV for the saddle that limits its own easiest path, and on the same structures, with no atom moved, a second potential, PET-OMat, has 0.44 eV."]}, "run_times": {"this_property": ["The learned potential PET-MAD, relaxations and nudged elastic bands for an interstitial's hops, then single points of the smaller cell in PET-OMat (65 atoms, at least 5 paths, minima and saddles relaxed again with 257 atoms): 4.2 min on 16 vCPUs (AMD EPYC).", "The learned potential PET-MAD, finite-difference Hessian to precondition DFT's steps, 2 runs (65 atoms): 76 to 83 s each on 4 vCPUs (AMD EPYC).", "r²SCAN single point, 4 runs (65 atoms, 45 k-points): 1.7 to 2.1 min each on 16 vCPUs (AMD EPYC), summing to 7.6 min.", "Together these used 3.3 vCPU-hours."]}}